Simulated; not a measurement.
{"formula": "Ti2FeRh", "space_group": "Fm-3m", "property": "optical response and colour of a metal", "method": {"name": "r²SCAN", "program": "dft", "known_error": "In our tests on 21 metals, its reflectance near 633 nm missed the measured one by 4 percentage points in the median, but by 19 to 28 in copper, TiN and AuAl₂, and in an earlier test by 38 in VN."}, "notes": ["The spectrum is that of independent particles, without local fields or spin–orbit coupling. The free electrons' damping isn't calculated, but taken as 0.1 eV. The transitions between bands are smeared by 0.1 eV, and their lifetimes, which would smooth peaks and dips, are left out.", "A reflectance is a flat surface's at normal incidence, and the colour is that of its mirror reflection in daylight. They and ε are means over polarisations. The film is free-standing and has that mean ε, and the sunlight is AM1.5G. The sphere is far smaller than the wavelength, and a value for a range is a mean over photon energy. The dip is the lowest clear local minimum from 390 to 750 nm, and its place is only rough.", "These are the figures of the magnetic order that is given, and can change much with that order. The plasma energy and colour can be far off if the moments are false.", "The lowest plasmon is taken as the first energy at which ε₁ rises through zero with an ε₂ under 2, or under 5 if that zero is sharp. The strongest peak of energy loss can lie far higher. Over 8 eV ε₁ often grazes zero, so the plasmon can be many eV wide, and another zero could have counted. Its energy hasn't been tested against measurement.", "The remaining notes are on the crystal's structure and ground state.", "r²SCAN puts the magnetic metals Cr, Fe and Co too low in energy beside many of their compounds, so one that has been made can seem unstable, most of all where that element is among its competing phases.", "r²SCAN can give a metal moments that are too large, or that the real one lacks, and can choose the wrong order."], "structure": {"cell": {"a": 6.094}, "sites": [["Ti", "8c", 0.25, 0.25, 0.25], ["Fe", "4a", 0, 0, 0], ["Rh", "4b", 0.5, 0.5, 0.5]], "relaxed_in": "r²SCAN", "starting_structure": "a calculated one from the Alexandria database"}, "values": {"unscreened_plasma_energy_of_free_electrons_eV": 4.65, "lowest_plasmon_eV": 12.6, "interband_onset_eV": null, "reflectance_percent": {"450 nm": 49, "550 nm": 57, "633 nm": 58, "650 nm": 59}, "permittivity_at_633_nm": {"ε1": 0.57, "ε2": 27}, "dip_in_reflectance": {"wavelength_nm": 440, "reflectance_percent": 48}, "interband_ε2": {"0.5 eV": 41, "0.75 eV": 29, "1 eV": 25, "1.25 eV": 35, "1.5 eV": 27, "2 eV": 26, "3 eV": 19, "5 eV": 12}, "colour_CIELAB": {"L*": 80, "a*": -1, "b*": 7, "C*": 7}, "sunlight_absorbed_by_an_opaque_piece_percent": 42, "daylight_through_a_10_nm_film_percent": 19, "absorption_of_a_small_sphere_in_water_um2_per_um3": {"400 to 700 nm": 12, "700 to 1350 nm": 4.1}, "mean_interband_ε2_from_800_to_2500_nm": 30}, "ground_state": {"method": "r²SCAN", "program": "dft", "energy_above_hull_meV_per_atom": 34, "magnetic_order": "ferromagnetic"}, "notes_on_the_results": {"notes": ["The mean ε₁ first rises through zero at 0.91 eV, but with an ε₂ of 27 that is too damped to count as a plasmon. The lowest zero that is sharp, or has little loss, is the plasmon at 12.60 eV.", "Up to 8 eV, the mean ε₂ of the transitions between bands has local peaks of 36 at 1.3 eV and 24 at 3.5 eV. It is already over 1 at 0.3 eV, the lowest energy that is looked at, so no onset is given. A clear window, in which it stays under 1 just above the plasmon, is looked for only where the plasmon lies under 5 eV.", "The absorption of a small sphere of it in water has no strong, clear peak between 0.5 and 5 eV, but rises to 43 μm² per μm³ by 5 eV. The sphere's plasmon needs ε₁ near −3.5 and a small ε₂.", "The remaining notes are on the crystal's structure and ground state.", "The crystal lies 34 meV per atom above another structure of this formula, one from Alexandria in space group P4/mmm."]}, "run_times": {"this_property": ["r²SCAN single point with independent-particle optics (4 atoms, 16×16×16 k-mesh, 69 bands, k·p interpolation between the k-points, spin-polarised): 44 s on 4 vCPUs (AMD EPYC)."]}}